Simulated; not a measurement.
{"formula": "GdMo16O44", "space_group": "P1", "property": "Bader charges", "method": {"name": "r²SCAN+U (U = 2.7 eV on Mo), with Bader's analysis of the density", "program": "our DFT code", "known_error": "In our tests on over 100 crystals, our DFT code's and VASP's mean charges of an element differed by 0.01 e in the median, and by about 0.3 e at most, in perchlorates, where our DFT code's match a calculation with all the electrons."}, "notes": ["Sites are numbered by element in the order of the structure's list, and are given only where an element's atoms differ by 0.05 e or more.", "A Bader charge is not an oxidation state: in a salt it's usually smaller, and in an alloy it also counts how the atoms share the space.", "Our own script averages the atoms' charges, and gives any maximum of the density on a bond between two like atoms of a non-metal or metalloid to those atoms.", "The remaining notes are on the crystal's structure and ground state.", "The gap in r²SCAN+U may be too narrow, but a U on Mo or W can also open a gap in a crystal that is really a metal.", "r²SCAN+U can choose the wrong magnetic order, or give one to a crystal that really has none.", "With a U, an order of the d orbitals can distort a crystal far more than it really does."], "caution": "Some of these results are doubtful; see the notes after them.", "values": {"mean_charges_e": null}, "structure": {"cell": {"a": 10.869, "b": 10.948, "c": 11.119, "alpha": 90.39, "beta": 118.63, "gamma": 119.74}, "sites": [["Gd", "1a", 0, 0, 0], ["Mo", "1a", 0.19, 0.3315, 0.6195], ["Mo", "1a", 0.2328, 0.5767, 0.387], ["Mo", "1a", 0.2477, 0.6239, 0.859], ["Mo", "1a", 0.2663, 0.8304, 0.1475], ["Mo", "1a", 0.2776, 0.8632, 0.6227], ["Mo", "1a", 0.2928, 0.129, 0.8618], ["Mo", "1a", 0.3003, 0.1479, 0.4406], ["Mo", "1a", 0.3133, 0.4376, 0.1442], ["Mo", "1a", 0.6854, 0.5577, 0.8537], ["Mo", "1a", 0.7017, 0.8483, 0.5596], ["Mo", "1a", 0.7131, 0.1258, 0.3746], ["Mo", "1a", 0.7131, 0.8744, 0.1362], ["Mo", "1a", 0.7319, 0.1666, 0.8489], ["Mo", "1a", 0.7588, 0.3736, 0.1448], ["Mo", "1a", 0.7712, 0.4246, 0.6111], ["Mo", "1a", 0.8056, 0.6671, 0.3724], ["O", "1a", 0.009, 0.4829, 0.2572], ["O", "1a", 0.0445, 0.7771, 0.498], ["O", "1a", 0.086, 0.8316, 0.0824], ["O", "1a", 0.1709, 0.086, 0.2523], ["O", "1a", 0.1766, 0.007, 0.9235], ["O", "1a", 0.1868, 0.2091, 0.7566], ["O", "1a", 0.2027, 0.1879, 0.5095], ["O", "1a", 0.2263, 0.4589, 0.497], ["O", "1a", 0.2258, 0.4776, 0.7425], ["O", "1a", 0.2297, 0.4977, 0.9966], ["O", "1a", 0.2414, 0.4468, 0.2562], ["O", "1a", 0.2459, 0.2556, 0.0799], ["O", "1a", 0.2634, 0.7197, 0.4985], ["O", "1a", 0.2672, 0.765, 0.0021], ["O", "1a", 0.2709, 0.7537, 0.7485], ["O", "1a", 0.2735, 0.7131, 0.2566], ["O", "1a", 0.3097, 0.0293, 0.7517], ["O", "1a", 0.3223, 0.0064, 0.5012], ["O", "1a", 0.4511, 0.0148, 0.2515], ["O", "1a", 0.4591, 0.4364, 0.7483], ["O", "1a", 0.4956, 0.6877, 0.4962], ["O", "1a", 0.502, 0.2709, 0.009], ["O", "1a", 0.5023, 0.3103, 0.5013], ["O", "1a", 0.5071, 0.7298, 0.9906], ["O", "1a", 0.5385, 0.5593, 0.2453], ["O", "1a", 0.5429, 0.9842, 0.743], ["O", "1a", 0.6852, 0.9938, 0.5049], ["O", "1a", 0.6881, 0.9674, 0.2446], ["O", "1a", 0.7246, 0.2861, 0.7438], ["O", "1a", 0.7358, 0.2503, 0.2462], ["O", "1a", 0.7359, 0.2776, 0.5015], ["O", "1a", 0.7389, 0.2331, 0.9996], ["O", "1a", 0.7524, 0.7387, 0.9195], ["O", "1a", 0.7589, 0.5533, 0.7426], ["O", "1a", 0.7668, 0.4933, 0.9993], ["O", "1a", 0.7737, 0.5392, 0.5012], ["O", "1a", 0.7779, 0.521, 0.2515], ["O", "1a", 0.7964, 0.8094, 0.4871], ["O", "1a", 0.8252, 0.8007, 0.2426], ["O", "1a", 0.8281, 0.9979, 0.0728], ["O", "1a", 0.8313, 0.9052, 0.7473], ["O", "1a", 0.9092, 0.1619, 0.9057], ["O", "1a", 0.9669, 0.2264, 0.5003], ["O", "1a", 0.9909, 0.5164, 0.741]], "relaxed_in": "r²SCAN+U (U = 2.7 eV on Mo)", "starting_structure": "a calculated one from the Open Quantum Materials Database"}, "ground_state": {"method": "r²SCAN+U", "program": "our DFT code", "energy_above_hull_meV_per_atom": 2, "magnetic_order": "ferrimagnetic"}, "notes_on_the_results": {"notes": ["A run for this analysis departs from the ground state's: a moment differs by 13.76 μB. So one of the two isn't converged, or they are in different states. For that reason its figures, which follow, don't count as the crystal's values.", "Bader charges, in e, as each element's mean: Gd +2.34, Mo +2.71 and O −1.04.", "Where an element's atoms differ, their charges by site are: Mo1 +2.68, Mo2 +2.88, Mo3 +2.49, Mo4 +2.80, Mo5 +2.55, Mo6 +2.80, Mo7 +2.81, Mo8 +2.80, Mo9 +2.81, Mo10 +2.81, Mo11 +2.32, Mo12 +2.80, Mo13 +2.80, Mo14 +2.69, Mo15 +2.88, Mo16 +2.47, O1 −1.00, O2 −1.03, O3 −1.01, O4 −1.03, O5 −1.00, O6 −1.06, O7 −1.06, O8 −1.00, O9 −1.04, O10 −1.06, O11 −1.07, O12 −1.02, O13 −0.98, O14 −1.06, O15 −1.02, O16 −1.08, O17 −1.06, O18 −1.06, O19 −1.06, O20 −1.08, O21 −1.07, O22 −1.06, O23 −1.06, O24 −1.05, O25 −1.07, O26 −1.07, O27 −1.06, O28 −1.08, O29 −1.07, O30 −0.98, O31 −1.00, O32 −1.07, O33 −1.01, O34 −1.05, O35 −1.07, O36 −0.99, O37 −1.04, O38 −1.06, O39 −1.05, O40 −1.04, O41 −1.02, O42 −1.02, O43 −0.98 and O44 −0.99.", "The atoms' regions have mean volumes, in Å³, of: Gd 14.6, Mo 10.6 and O 16.7. They leave out 4% of the cell, where the density is under 0.001 electrons per bohr³.", "The remaining notes are on the crystal's structure and ground state.", "The crystal's relaxation began in space group R-3 with 61 atoms in the primitive cell, and didn't keep that symmetry.", "Against the structure on which the magnetic orders were first compared, the lowest one's relaxation shifts atoms by up to 0.10 Å."]}, "run_times": {"this_property": ["Our DFT code, r²SCAN+U single point with Bader charges (61 atoms, 48 k-points, spin-polarised): 39 min on 16 vCPUs (AMD EPYC)."]}}